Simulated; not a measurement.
{"formula": "Fr2LiCrF6", "space_group": "P-3m1", "property": "band gap", "method": {"name": "HSE06, without phonons or spin–orbit coupling, but for the values that name the coupling", "program": "dft", "known_error": "In our tests on 44 magnetic insulators of 3d metals, HSE06 missed the measured gap, mostly an edge of absorption, by 0.7 eV on average, and was usually too wide."}, "notes": ["The least direct gap is taken within one spin.", "Excitations within a partly filled d shell can absorb light far below this gap.", "That is with the moments along c, and is only an estimate, since a magnet's band edges may be other states in the two methods.", "The remaining notes are on the crystal's structure and ground state.", "Nearly all the compounds of Fr from which the hull is built are copies of like elements' compounds, so a missing competing phase is likelier than usual.", "r²SCAN+U can choose the wrong magnetic order, or give one to a crystal that really has none."], "caution": "The crystal's structure or ground state is in some doubt; see the notes after the results.", "values": {"band_gap_eV": 5.99, "gap_type": "indirect", "valence_top_at": "Γ", "conduction_bottom_at": "M", "least_direct_gap_eV": 6.03, "least_direct_gap_at": "M", "band_gap_with_spin_orbit_eV": 5.98, "sizes_of_the_largest_moments_within_atomic_spheres_μB": {"Cr": 2.42}}, "structure": {"cell": {"a": 6.371, "c": 5.096}, "sites": [["Fr", "2d", "1/3", "2/3", 0.2302], ["Li", "1a", 0, 0, 0], ["Cr", "1b", 0, 0, 0.5], ["F", "6i", 0.1364, 0.8636, 0.7328]], "relaxed_in": "r²SCAN+U (U = 1 eV on Cr)", "starting_structure": "a guess, made by putting other elements into another crystal's structure, with its cell estimated from like compounds, by learned potentials and a fit to DFT's volumes"}, "ground_state": {"method": "r²SCAN+U", "program": "dft", "energy_above_hull_meV_per_atom": 0, "band_gap_eV": 4.26, "band_gap_with_spin_orbit_eV": 4.25, "magnetic_order": "ferromagnetic", "kind_of_order_is_decided_in_this_method": false}, "notes_on_the_results": {"notes": ["Both edges belong to the majority spin.", "The gap with spin–orbit coupling is HSE06's, less the 0.01 eV that the coupling takes from the gap in r²SCAN+U on this structure.", "The remaining notes are on the crystal's structure and ground state.", "The magnetic order is undecided, since the lowest states are too close to rank with confidence.", "The gap depends on the order: in r²SCAN+U and on the same k-points, another state, with opposed spins and no net moment, has a gap that is 0.06 eV wider."]}, "run_times": {"this_property": ["HSE06 single point with band energies (10 atoms, 36 k-points, bands at 2 k-points, spin-polarised): 24 s on 16 vCPUs (Intel Xeon)."]}}